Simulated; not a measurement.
{"formula": "YbCrO3", "space_group": "Pnma", "property": "a calculation that gave no result", "of": {"calculation": "the spins' linear response", "settings": {"transition": "Néel", "functional": "r2SCAN"}}, "method": {"name": "the spins' linear response, for the crystal as relaxed in r²SCAN+U (U = 1 eV on Cr)", "program": "dft"}, "notes": ["The remaining notes are on the crystal's structure and ground state.", "r²SCAN binds trivalent Yb too weakly, by about 0.6 eV for each Yb atom beyond its usual error, and divalent YbCl₂ by 0.4, in our tests against measurement. It also puts Yb's filled 4f levels too high, which narrows the gap of a compound of divalent Yb or closes it.", "Beside the open 4f shell of trivalent Ce, Eu or Yb, the gap in r²SCAN+U usually opens at the 4f levels, and was 4 to 8 times too narrow in our tests on five oxides.", "r²SCAN+U can choose the wrong magnetic order, or give one to a crystal that really has none."], "caution": "The crystal's structure or ground state is in some doubt; see the notes after the results.", "structure": {"cell": {"a": 5.492, "b": 7.489, "c": 5.202}, "sites": [["Yb", "4c", 0.0705, 0.25, 0.4782], ["Cr", "4a", 0, 0, 0], ["O", "4c", 0.4609, 0.25, 0.6137], ["O", "8d", 0.1982, 0.5584, 0.6935]], "relaxed_in": "r²SCAN+U (U = 1 eV on Cr)", "starting_structure": "a calculated one from the Materials Project"}, "ground_state": {"method": "r²SCAN+U", "program": "dft", "energy_above_hull_meV_per_atom": 0, "magnetic_order": "antiferromagnetic", "kind_of_order_is_decided_in_this_method": false}, "notes_on_the_results": {"notes": ["The calculation in r²SCAN gave no ordering temperature. The response leaves out the U with which the crystal was relaxed. The order doesn't hold on the finer mesh, since some of its spins turn over, so there are no values.", "The remaining notes are on the crystal's structure and ground state.", "The magnetic order is undecided, since the lowest states are too close to rank with confidence.", "In its magnetic order, a distortion shifts atoms by up to 0.05 Å, which is averaged out in the structure that is given."]}, "run_times": {"this_calculation": ["r²SCAN single point (20 atoms, 72 k-points, spin-polarised, light settings): 11 min on 16 vCPUs (AMD EPYC).", "r²SCAN single point with exchange couplings, with its SCF unconverged (20 atoms, 140 k-points, spin-polarised): 6.6 min on 16 vCPUs (AMD EPYC).", "r²SCAN single point with exchange couplings (20 atoms, 140 k-points, spin-polarised): 58 min on 16 vCPUs (AMD EPYC).", "Together these used 20 vCPU-hours."]}}